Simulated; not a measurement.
{"formula": "MoIn4", "space_group": "Im-3m", "property": "Bader charges", "method": {"name": "r²SCAN, with Bader's analysis of the density", "program": "our DFT code", "known_error": "In our tests on over 100 crystals, our DFT code's and VASP's mean charges of an element differed by 0.01 e in the median, and by about 0.3 e at most, in perchlorates, where our DFT code's match a calculation with all the electrons."}, "notes": ["A Bader charge is not an oxidation state: in a salt it's usually smaller, and in an alloy it also counts how the atoms share the space.", "Our own script averages the atoms' charges, and gives any maximum of the density on a bond between two like atoms of a non-metal or metalloid to those atoms.", "Electrons between the atoms, as in an electride, count as an atom's unless the density has a maximum there."], "structure": {"cell": {"a": 6.358}, "sites": [["Mo", "2a", 0, 0, 0], ["In", "8c", 0.25, 0.25, 0.25]], "relaxed_in": "r²SCAN", "starting_structure": "a calculated one from the Alexandria database"}, "values": {"mean_charges_e": {"Mo": -0.09, "In": 0.02}, "mean_basin_volumes_Å3": {"Mo": 20.2, "In": 27.1}}, "ground_state": {"method": "r²SCAN", "program": "our DFT code", "energy_above_hull_meV_per_atom": 0, "magnetic_order": "none"}, "run_times": {"this_property": ["Our DFT code, r²SCAN single point with Bader charges (5 atoms, 9×9×9 k-mesh): 11 s on 4 vCPUs (AMD EPYC)."]}}